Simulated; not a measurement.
{"formula": "Ca2ScRhO6", "space_group": "P2_1/c", "property": "Bader charges", "method": {"name": "r²SCAN, with Bader's analysis of the density", "program": "our DFT code", "known_error": "In our tests on over 100 crystals, our DFT code's and VASP's mean charges of an element differed by 0.01 e in the median, and by about 0.3 e at most, in perchlorates, where our DFT code's match a calculation with all the electrons."}, "notes": ["A Bader charge is not an oxidation state: in a salt it's usually smaller, and in an alloy it also counts how the atoms share the space.", "Our own script averages the atoms' charges, and gives any maximum of the density on a bond between two like atoms of a non-metal or metalloid to those atoms.", "Electrons between the atoms, as in an electride, count as an atom's unless the density has a maximum there.", "The remaining notes are on the crystal's structure and ground state.", "Without a U, r²SCAN can turn an insulating oxide or halide with moments into a metal.", "r²SCAN can give a metal moments that are too large, or that the real one lacks, and can choose the wrong order."], "caution": "The crystal's structure or ground state is in some doubt; see the notes after the results.", "structure": {"cell": {"a": 5.427, "b": 5.593, "c": 9.44, "beta": 124.74}, "sites": [["Ca", "4e", 0.2632, 0.0546, 0.7498], ["Sc", "2a", 0, 0, 0], ["Rh", "2d", 0.5, 0, 0.5], ["O", "4e", 0.1657, 0.0282, 0.2581], ["O", "4e", 0.2572, 0.6966, 0.0472], ["O", "4e", 0.3572, 0.2118, 0.0498]], "relaxed_in": "r²SCAN", "starting_structure": "a calculated one from the Alexandria database"}, "values": {"mean_charges_e": {"Ca": 1.6, "Sc": 2.07, "Rh": 1.84, "O": -1.19}, "mean_basin_volumes_Å3": {"Ca": 11.5, "Sc": 8.1, "Rh": 10.0, "O": 12.8}}, "ground_state": {"method": "r²SCAN", "program": "our DFT code", "energy_above_hull_meV_per_atom": 9, "magnetic_order": "ferromagnetic"}, "notes_on_the_results": {"notes": ["The remaining notes are on the crystal's structure and ground state.", "The ground state leaves out spin–orbit coupling, which is strong on Rh, and can change or remove the moments, and with them the order and any gap."]}, "run_times": {"this_property": ["Our DFT code, r²SCAN single point with Bader charges (20 atoms, 480 k-points, spin-polarised): 75 s on 16 vCPUs (AMD EPYC)."]}}